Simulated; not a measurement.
{"formula": "InTa(PO4)2(SO4)", "space_group": "Cc", "property": "point defect", "of": {"defect": "interstitial H"}, "method": {"name": "DD-RSH-CAM supercell at one k-point, with the atoms held where r²SCAN left them after a search in PBEsol, and corrected for its size", "program": "VASP 6.6.1, with our DFT code for the band gap and the permittivities, and pydefect 0.10.1 for the correction"}, "notes": ["Charges from +1 to −1 were calculated, in a supercell of 102 atoms whose images lie 9.4 Å apart. There, at one mean-value k-point, away from Γ, VASP relaxed eleven defect structures with PBEsol, and then, with r²SCAN, the best at each charge that the defect held. A relaxation stops, often at its first step in the second functional, once it is predicted to gain under 4 meV more in the first or 8 meV in the second, and that gain is counted. One that runs out of steps may have up to 50 meV left. The size correction (after Kumagai and Oba) uses a static permittivity of 7.8 to 9.2 by axis.", "Only its likeliest places were calculated, so a lower one may have been missed. Only the nearest neighbours are listed, so longer bonds may be left out.", "The remaining notes are on the crystal's structure and ground state.", "In a wide-gap oxide of Ti, V, Nb, Ta, Mo or W, the gap in r²SCAN is typically 0 to 15% below the measured edge of absorption, by our tests."], "caution": "Some of these results are doubtful; see the notes after them.", "structure": {"cell": {"a": 14.635, "b": 8.496, "c": 9.374, "beta": 121.42}, "sites": [["In", "4a", 0.0069, 0.2463, 0.0179], ["Ta", "4a", 0.2061, 0.2586, 0.6148], ["P", "4a", 0.1078, 0.4658, 0.8152], ["P", "4a", 0.4628, 0.3917, 0.8137], ["S", "4a", 0.2503, 0.0971, 0.3188], ["O", "4a", 0.0242, 0.4351, 0.1765], ["O", "4a", 0.0646, 0.3398, 0.8747], ["O", "4a", 0.0559, 0.1979, 0.4676], ["O", "4a", 0.1796, 0.2073, 0.1891], ["O", "4a", 0.1889, 0.4276, 0.4662], ["O", "4a", 0.1786, 0.3861, 0.7544], ["O", "4a", 0.2391, 0.1082, 0.4679], ["O", "4a", 0.2198, 0.0679, 0.7569], ["O", "4a", 0.3599, 0.122, 0.363], ["O", "4a", 0.3593, 0.2899, 0.7534], ["O", "4a", 0.4443, 0.4489, 0.3622], ["O", "4a", 0.4864, 0.4011, 0.6762]], "relaxed_in": "r²SCAN", "starting_structure": "a calculated one from the Materials Project"}, "values": {"host_band_gap_eV": 7.56, "stable_charges": [1, 0, -1], "transition_levels": [{"charges": "+1/0", "above_valence_band_eV": 5.53, "below_conduction_band_eV": 2.04}, {"charges": "0/-1", "above_valence_band_eV": 6.79, "below_conduction_band_eV": 0.78}]}, "ground_state": {"method": "r²SCAN", "program": "our DFT code", "energy_above_hull_meV_per_atom": 40, "magnetic_order": "none"}, "notes_on_the_results": {"notes": ["VASP then ran DD-RSH-CAM on three of the defect's structures and on the perfect cell, with the atoms held. Those are the states that were stable in r²SCAN or might become so, and the hybrid hasn't tested any other charge. The valence-band top is the perfect cell's highest level, moved by r²SCAN's step from its k-point to the true top, and the gap of 7.6 eV is DD-RSH-CAM's by our DFT code. These values leave out spin–orbit coupling, which narrows the ground state's gap by 0.06 eV. DD-RSH-CAM's share of exact exchange falls from 100% at short range to 35% at long range, which is the inverse of the crystal's electronic permittivity, and is half way between at 0.4 Å. Where a band edge is made of d levels whose shell isn't full, DD-RSH-CAM's gap can be far too wide: by 1 to 3 eV in the monoxides from MnO to NiO (Liu et al., 2020, J. Phys.: Condens. Matter 32, 015502). In our tests it is 0.7 eV too wide in TiO₂, whose shell is empty, and in LiCoO₂, whose cobalt has no moment, it is 6.5 eV where HSE06 gives 4.2.", "As the Fermi level rises through the gap, the defect's charge goes from +1 to 0, then −1. (+1/0) lies 5.53 eV above the valence-band top and 2.04 eV below the conduction-band bottom. (0/−1) lies 6.79 eV above the valence-band top and 0.78 eV below the conduction-band bottom.", "Counting from the valence-band top, the study from r²SCAN's energies, in HSE06's gap of 5.0 eV, has (+1/0) at 3.69 eV; (0/−1) unsettled at 4.73 eV. That puts (+1/0) 1.35 eV below HSE06's conduction-band bottom. That study's energy at a charge of 0 isn't plain r²SCAN's, whose self-interaction tends to spread a carrier. The trapped electron's energy is taken from its orbital, as calculated in the same structure without that carrier.", "At a charge of +1, it has 1 O at 0.98 Å. At a charge of 0, with one unpaired electron and 90% of the atoms' spin on one Ta, it has 1 O at 0.98 Å. At a charge of −1, it has 1 P at 1.39 Å, and one P atom has moved 1.1 Å towards it.", "At a charge of −1, DD-RSH-CAM leaves a force of 2.8 eV/Å, net of any in the perfect cell, on an atom, so that state might gain up to some tenths of an eV by relaxing. With self-interaction taken out, the study in r²SCAN traps an electron 1.35 eV from the conduction-band bottom, at a charge of 0. Methods can differ by half an eV or more on such a carrier, even on one structure.", "In the study in r²SCAN, the last electron at a charge of −1 is bound hardly more deeply, if at all, than one that traps itself in the perfect crystal, which gains 0.93 eV with its self-interaction avoided. So it may belong or pass to the host, and that charge may not be stable.", "The remaining notes are on the crystal's structure and ground state.", "The crystal's relaxation moved far from the starting structure."], "on_the_method": {"known_error": "This sort of defect wasn't checked systematically, but donors' levels deeper than 0.1 eV were 0.4 eV from measured ones on average, and anion vacancies' 0.2 eV."}}, "run_times": {"this_property": ["Our DFT code, r²SCAN DFPT permittivity and Born charges with their ground state (34 atoms, 24 k-points, further k-points of its own for the field's response): 27 s on 16 vCPUs (Intel Xeon).", "Our DFT code, RPA@r²SCAN dielectric matrix at one q-point with its ground state (34 atoms, 1 k-point, 2,075 empty bands, 150 eV screening cutoff): 59 s on 16 vCPUs (Intel Xeon).", "Our DFT code, DD-RSH-CAM single point (34 atoms, 16 k-points): 4.0 min on 16 vCPUs (Intel Xeon).", "Our DFT code, DD-RSH-CAM's screened stand-in single point with band energies (34 atoms, 16 k-points, bands at 1 k-point): 3.9 min on 16 vCPUs (Intel Xeon).", "Our DFT code, r²SCAN single point (34 atoms, 24 k-points): 43 s on 4 vCPUs (Intel Xeon).", "Our DFT code, HSE06 single point with band energies (34 atoms, 16 k-points, bands at 1 k-point): 4.8 min on 16 vCPUs (Intel Xeon).", "Our DFT code, r²SCAN single point with band energies (34 atoms, 36 k-points, bands at 4 k-points): 12 s on 16 vCPUs (Intel Xeon).", "Our DFT code, r²SCAN DFPT Γ-point phonons, permittivity and Born charges with their ground state (34 atoms, 24 k-points, further k-points of its own for the field's response): 6.3 min on 16 vCPUs (Intel Xeon).", "pydefect, finite-size charge corrections, 21 runs: 2 to 3 s each on 4 vCPUs, summing to 50 s.", "Its runs, timed or not, include those on the perfect crystal, and the semilocal search for the defect's structures."]}}